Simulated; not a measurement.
{"formula": "La2O2(O2)", "space_group": "C2/m", "property": "point defect", "of": {"defect": "O vacancy", "site": ["O", "4i", 0.1533, 0, 0.8614]}, "method": {"name": "r²SCAN supercell at one k-point, searched from several starting structures in PBEsol, corrected for its size, and set against HSE06's band edges", "program": "VASP 6.6.1, with our DFT code for the band edges and the permittivity, and pydefect 0.10.1 for the correction", "known_error": "Seven anion vacancies' levels were 0.6 eV from measured ones on average; formation energies were 0.5 eV off for Schottky and Frenkel pairs, nearly all in halides, and a like calculation of neutral oxygen vacancies was 0.8 eV off."}, "notes": ["The remaining notes are on the crystal's structure and ground state.", "The gap in r²SCAN is typically 20 to 30% too narrow, by our tests."], "caution": "Some of these results are doubtful; see the notes after them.", "structure": {"cell": {"a": 6.811, "b": 4.126, "c": 6.684, "beta": 97.84}, "sites": [["La", "4i", 0.2009, 0, 0.2312], ["O", "4i", 0.1533, 0, 0.8614], ["O", "4i", 0.4271, 0, 0.5728]], "relaxed_in": "r²SCAN", "starting_structure": "a calculated one from the Open Quantum Materials Database"}, "values": {"host_band_gap_eV": 5.28, "stable_charges": [0, -1, -2], "further_charges_may_be_stable": true, "transition_levels": [{"charges": "0/-1", "above_valence_band_eV": 2.19, "below_conduction_band_eV": 3.08}, {"charges": "-1/-2", "above_valence_band_eV": 2.24, "below_conduction_band_eV": 3.04}], "formation_energy_with_fermi_level_at_valence_band_top_eV": {"0": 0.28, "-1": 2.47, "-2": 4.71}, "formation_energy_with_fermi_level_in_mid_gap_eV": -0.57, "growth_for_these_energies": {"chemical_potentials_from_elements_at_0_K_eV": {"O": -0.43}, "in_equilibrium_with": ["solid La₂O₃ from the Materials Project"]}, "unpaired_electrons": {"0": 0, "-1": 1, "-2": 0}, "capture_of_a_carrier": {"charge_before": -1, "captures": "electron", "zero_phonon_line_eV": 3.04, "relaxation_energy_eV": 0.8, "mean_phonon_energy_meV": 57, "huang_rhys_factor": null, "classical_barrier_to_nonradiative_capture_eV": 1.55, "emission_peak_if_radiative_eV": 2.23, "emission_width_at_300_K_eV": 0.56}}, "ground_state": {"method": "r²SCAN", "program": "our DFT code", "energy_above_hull_meV_per_atom": 0, "magnetic_order": "none"}, "notes_on_the_results": {"notes": ["Charges from +2 to −2 were calculated, in a supercell of 54 atoms whose images lie 9.8 Å apart. There, at one mean-value k-point, away from Γ, VASP relaxed 14 defect structures with PBEsol, and then, with r²SCAN, the best at each charge that the defect held. A relaxation stops, often at its first step in the second functional, once it is predicted to gain under 4 meV more in the first or 8 meV in the second, and that gain is counted. One that runs out of steps may have up to 50 meV left. The size correction (after Kumagai and Oba) uses a static permittivity of 14.8 to 16.6 by axis. Of two sites it is on the one that is lowest at a charge of 0, by 0.01 eV in PBEsol. Its other charges were started only there, and on another site its levels may differ.", "Aligned by the mean electrostatic potential, HSE06's valence-band top lies 0.82 eV below r²SCAN's, and its conduction-band bottom 0.51 eV above r²SCAN's, whose gap is 3.95 eV with the supercell's settings. Unless it is said below, a deep level stays put while those edges move, so its depth changes by that edge's shift.", "At a charge of 0, one O atom nearby moves 2.8 Å, into the empty site (so that the vacancy is then on that atom's site), and then has 4 La at 2.41 to 2.50 Å. At a charge of −1, with one unpaired electron and 89% of the atoms' spin on two O, one O atom nearby moves 2.8 Å, into the empty site (so that the vacancy is then on that atom's site), and then has 4 La at 2.40 to 2.50 Å. At a charge of +2, its 4 nearest La (at first 2.41 to 2.45 Å away) move about 0.2 Å outwards, and its nearest O (at first 2.86 Å away) moves about 0.15 Å inwards. At a charge of −2, one O atom nearby moves 2.8 Å, into the empty site (so that the vacancy is then on that atom's site), and then has 4 La at 2.42 to 2.47 Å and 1 O at 2.93 Å.", "By these energies the crystal can't form from O₂ at 1000 K and 1 bar (−1.10 eV for O), so the growth that needs the least of that gas is taken, whether or not it is the best.", "At a charge of −1 the defect can capture an electron from the conduction-band bottom, which frees 3.04 eV. The atoms then move, by 12.2 amu^½ Å in mass-weighted distance, and give 0.80 eV to phonons, so the emission peaks at 2.23 eV. By the forces that set off that motion, the phonons' mean energy is 57 meV, and so the Huang–Rhys factor is 14. That makes the band 0.50 eV wide at half its height in the cold, and 0.56 eV at 300 K. The two states' parabolas cross 1.6 eV up, which is the classical barrier to capture without light. Any error in HSE06's gap passes into these energies. Stiff modes rule the phonons' mean energy, and far softer ones the atoms' motion, so that Huang–Rhys factor can't be trusted. The electron is taken from its band's edge, though by this method it first traps itself in this crystal, by 2.68 eV, which would lower the zero-phonon line by as much. In our tests in GaN, this method's emission peaks were 0.15 to 0.9 eV too low.", "Much of the conduction-band bottom lies on La, whose 4f levels r²SCAN misplaces, so the defect's levels are less sure than usual.", "At a charge of +2, but for the move of the valence-band top to HSE06's, holes are bound hardly more deeply than in the perfect crystal, if at all, and may lie on the host. So that charge isn't counted. Whether a charge more positive than 0 is stable isn't known, since that turns on an energy that this method can't give.", "These numbers aren't settled, and are only for information. With the Fermi level at the valence-band top, the formation energy came out at −0.76 eV at a charge of +2 and 0.59 eV at +1. Counted from the valence-band top, the runs put the level (+2/0) at 0.52 eV.", "With the Fermi level less than 2.92 eV below the conduction-band bottom its energy is below zero, so it would form until it had pushed the Fermi level back.", "The charge −1 is stable by only 0.02 eV, which is within this method's error, so it may not be stable at all. At a charge of 0, −1 and −2 the vacancy has moved from the site that is named to a neighbouring one, which may be of another kind. Only the nearest neighbours are listed, so longer bonds may be left out. HSE06 often makes so wide a gap too narrow, by a few tenths of an eV or, in the widest, by over 2 eV, so levels may lie further from one edge or both than is given, and one just inside the true gap may be missed. The edges' error also passes into the formation energies of charged states, and of those with a shallow or localised carrier."]}, "run_times": {"this_property": ["Our DFT code, r²SCAN single point (6 atoms, 108 k-points): 2 s on 4 vCPUs (AMD EPYC 9R45).", "Our DFT code, HSE06 single point with band energies (6 atoms, 64 k-points, bands at 7 k-points): 46 s on 16 vCPUs (AMD EPYC).", "Our DFT code, r²SCAN single point with band energies (6 atoms, 243 k-points, bands at 4 k-points): 5 s on 4 vCPUs (AMD EPYC 9R45).", "Our DFT code, r²SCAN DFPT Γ-point phonons, permittivity and Born charges with their ground state (6 atoms, 108 k-points, further k-points of its own for the field's response): 23 s on 4 vCPUs (Intel Xeon 6975P-C).", "pydefect, finite-size charge corrections, 19 runs: 1 to 4 s each on 4 vCPUs (AMD EPYC), summing to 43 s.", "Its runs, timed or not, include those on the perfect crystal, and any on an element, but not those behind its hull of competing phases."]}}